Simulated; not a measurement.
{"formula": "NdOCl", "space_group": "P4/nmm", "property": "point defect", "of": {"defect": "interstitial O"}, "method": {"name": "r²SCAN supercell at one k-point, searched from several starting structures in PBEsol, relaxed in VASP, given its energies by single points in our DFT code, corrected for its size, and set against HSE06's band edges", "program": "VASP 6.6.1 for the supercells' structures, with our DFT code for their energies, our DFT code for the band edges and the permittivity, and pydefect 0.10.1 for the correction", "known_error": "This sort of defect wasn't checked systematically, but donors' levels deeper than 0.1 eV were 0.4 eV from measured ones on average, and anion vacancies' 0.6 eV; formation energies were 0.5 eV off for Schottky and Frenkel pairs, nearly all in halides, and a like calculation of neutral oxygen vacancies was 0.8 eV off. All those tests but the oxygen vacancies' had VASP's energies for the supercells, and not our DFT code's. The cells weren't relaxed again in our DFT code, which would usually change the energies only slightly. A capture's relaxation and emission peak are more sensitive to that."}, "notes": ["Charges from +2 to −2 were calculated, in a supercell of 48 atoms whose images lie 10.6 Å apart. There, at one mean-value k-point, away from Γ, VASP relaxed 17 defect structures with PBEsol, and then, with r²SCAN, the best at each charge that the defect held. A relaxation stops, often at its first step in the second functional, once it is predicted to gain under 4 meV more in the first or 8 meV in the second, and that gain is counted. One that runs out of steps may have up to 50 meV left. The size correction (after Kumagai and Oba) uses a static permittivity of 10.1 to 15.4 by axis.", "Aligned by the mean electrostatic potential, HSE06's valence-band top lies 0.67 eV below r²SCAN's, and its conduction-band bottom 0.21 eV above r²SCAN's, whose gap is 5.19 eV with the supercell's settings. The 4f electrons of Nd are held in the core, so any band edge, level or trapping that they would bring is left out. Unless it is said below, a deep level stays put while those edges move, so its depth changes by that edge's shift.", "The remaining notes are on the crystal's structure and ground state.", "Nd is calculated as trivalent, with its 4f electrons held in the core, so their moment and levels are left out. Its PAW file is pslibrary's, regenerated with an added f projector that was set by agreement with VASP.", "The gap in r²SCAN is usually too narrow, but the 4f levels that are left out, above all Pr's and Tb's, can really lie inside a wide gap, and make the real one narrower still."], "caution": "Some of these results are doubtful; see the notes after them.", "values": {"host_band_gap_eV": 6.07, "stable_charges": [2, 0, -1, -2], "transition_levels": [{"charges": "+2/0", "above_valence_band_eV": 0.73, "below_conduction_band_eV": 5.33}, {"charges": "0/-1", "above_valence_band_eV": 3.17, "below_conduction_band_eV": 2.9}, {"charges": "-1/-2", "above_valence_band_eV": 3.39, "below_conduction_band_eV": 2.68}], "formation_energy_with_fermi_level_at_valence_band_top_eV": {"+2": 1.17, "+1": 2.66, "0": 2.64, "-1": 5.81, "-2": 9.2}, "formation_energy_with_fermi_level_in_mid_gap_eV": 2.64, "growth_for_these_energies": {"favours_the_defect": "most", "chemical_potentials_from_elements_at_0_K_eV": {"O": -1.1}, "in_equilibrium_with": ["O₂ gas at 1000 K and 1 bar"]}, "opposite_growth": {"chemical_potentials_from_elements_at_0_K_eV": {"O": -6.47}, "in_equilibrium_with": ["solid Nd₄O₃Cl₄ from OQMD"], "adds_to_formation_energy_eV": 5.37}, "unpaired_electrons": {"+2": 0, "0": 0, "-1": 1, "-2": 0}, "capture_of_a_carrier": {"charge_before": -1, "captures": "hole", "zero_phonon_line_eV": 3.17, "relaxation_energy_eV": 1.92, "mean_phonon_energy_meV": 30, "huang_rhys_factor": 63.4, "classical_barrier_to_nonradiative_capture_eV": 0.2, "emission_peak_if_radiative_eV": 1.25, "emission_width_at_300_K_eV": 0.78}}, "structure": {"origin_choice": 2, "cell": {"a": 4.051, "c": 6.805}, "sites": [["Nd", "2c", 0.25, 0.25, 0.1739], ["O", "2a", 0.75, 0.25, 0], ["Cl", "2c", 0.25, 0.25, 0.6284]], "relaxed_in": "r²SCAN", "starting_structure": "a measured one from the Crystallography Open Database"}, "ground_state": {"method": "r²SCAN", "program": "our DFT code", "energy_above_hull_meV_per_atom": 0, "magnetic_order_without_4f_moments": "none"}, "notes_on_the_results": {"notes": ["The formation energies and levels are from single points in our DFT code with r²SCAN, at the same k-point, on the structures that VASP relaxed: the perfect cell's and the defect's at charges of +2, +1, 0, −1 and −2. The elements' energies are our DFT code's too, as the chemical potentials are. The structures, the spins, the orbitals that decide which states count and the relaxation that follows a capture are VASP's. So are r²SCAN's own gap and band edges above, and the energy by which the perfect crystal traps a carrier, which therefore compares only roughly with the energies here. Our DFT code holds the 4f electrons of Nd in the core too, with an f projector that was set by agreement with VASP.", "The level (+2/0) takes more than one electron at once (negative U), and there the charge +1 lies 0.75 eV higher.", "At a charge of −2, it has 2 Nd at 2.15 Å, and 2 Cl atoms have moved 0.7 Å away from it. At a charge of −1, with one unpaired electron and 65% of the atoms' spin on one O, it has 1 O at 2.17 Å, 1 Cl at 2.30 Å and 2 Nd at 2.33 Å, and one Cl atom has moved 0.9 Å away from it. At a charge of 0, it has 1 Cl at 1.66 Å. At a charge of +2, it has 2 O at 1.52 Å.", "The competing phases have Nd only as trivalent, so a real phase with another valence could raise the defect's least cost. From its element at 0 K, whatever else that would form, it costs 1.10 eV less.", "At a charge of −1 the defect can capture a hole from the valence-band top, which frees 3.17 eV. The atoms then move, by 4.2 amu^½ Å in mass-weighted distance, and give 1.92 eV to phonons, so the emission peaks at 1.25 eV. Of that relaxation, 0.33 eV is the correction for the cell's size, mostly for the ions' polarisation beyond it. The motion and its forces are only those within the cell. By the forces that set off that motion, the phonons' mean energy is 30 meV, and so the Huang–Rhys factor is 63. That makes the band 0.57 eV wide at half its height in the cold, and 0.78 eV at 300 K. The two states' parabolas cross 0.20 eV up, which is the classical barrier to capture without light. Any error in HSE06's gap passes into these energies. Stiff modes rule the phonons' mean energy, so the Huang–Rhys factor is a lower bound. The hole is taken from its band's edge, though by this method it first traps itself in this crystal, by 0.55 eV, which would lower the zero-phonon line by as much. In our tests in GaN, this method's emission peaks were 0.15 to 0.9 eV too low.", "Cl₂ and O₂ are taken as no richer than at 1000 K and 1 bar, and all else is at 0 K. With the Fermi level less than 1.47 eV below the conduction-band bottom its energy is below zero, so it would form until it had pushed the Fermi level back.", "By this method, the last hole at a charge of +2 is bound hardly more deeply, if at all, than one that traps itself in the perfect crystal, which gains 0.55 eV with its self-interaction avoided. So it may belong or pass to the host, and that charge may not be stable. The charge −1 is stable by only 0.11 eV, which is within this method's error, so it may not be stable at all. Each charge's spin was chosen at a k-point that splits degenerate levels, and in PBEsol unless another came close there, so a higher one may be the true one. Only its likeliest places were calculated, so a lower one may have been missed. Only the nearest neighbours are listed, so longer bonds may be left out. HSE06 often makes so wide a gap too narrow, by a few tenths of an eV or, in the widest, by over 2 eV, so levels may lie further from one edge or both than is given, and one just inside the true gap may be missed. The edges' error also passes into the formation energies of charged states, and of those with a shallow or localised carrier."]}, "run_times": {"this_property": ["Our DFT code, r²SCAN single point (6 atoms, 96 k-points): 6 s on 4 vCPUs (AMD EPYC).", "Our DFT code, HSE06 single point with band energies (6 atoms, 75 k-points, bands at 5 k-points): 35 s on 16 vCPUs (AMD EPYC).", "Our DFT code, r²SCAN single point with band energies (6 atoms, 245 k-points, bands at 4 k-points): 8 s on 4 vCPUs (AMD EPYC).", "Our DFT code, r²SCAN DFPT Γ-point phonons, permittivity and Born charges with their ground state (6 atoms, 96 k-points, 384-point k-mesh for the field's response in a reduced basis, 864-point k-mesh for the sum of the electric susceptibility): 1.7 min on 4 vCPUs (Intel Xeon 6975P-C).", "pydefect, finite-size charge corrections, 17 runs: 2 to 3 s each on 4 vCPUs (Intel Xeon), summing to 37 s.", "Our DFT code, r²SCAN single point, 6 runs (1 k-point): from 9 s (48 atoms) to 18 s (49 atoms, spin-polarised, charged cell) on 16 vCPUs (Intel Xeon), summing to 75 s.", "Its runs, timed or not, include those on the perfect crystal, and any on an element, but not those behind its hull of competing phases."]}}